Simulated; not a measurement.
{"formula": "ErAgW2O8", "space_group": "C2/m", "property": "Bader charges", "method": {"name": "r²SCAN, with Bader's analysis of the density", "program": "our DFT code", "known_error": "In our tests on ten compounds of lanthanides with 4f in the core, our DFT code's charge on the lanthanide was 0.03 to 0.08 e higher than VASP's, and no other element's differed by more."}, "notes": ["Sites are numbered by element in the order of the structure's list, and are given only where an element's atoms differ by 0.05 e or more.", "A Bader charge is not an oxidation state: in a salt it's usually smaller, and in an alloy it also counts how the atoms share the space.", "Our own script averages the atoms' charges, and gives any maximum of the density on a bond between two like atoms of a non-metal or metalloid to those atoms.", "The values leave out spin–orbit coupling.", "The remaining notes are on the crystal's structure and ground state.", "Er is calculated as trivalent, with its 4f electrons held in the core, so their moment and levels are left out. Its PAW file is pslibrary's, regenerated with an added f projector that was set by agreement with VASP.", "r²SCAN puts Cu's and Ag's filled d levels too high, so such a compound's gap is typically 0.8 to 1.5 eV too narrow, and can close.", "With spin–orbit coupling a gap in r²SCAN is usually too narrow, so it needn't be nearer the real one than the gap without.", "The ground state's values with spin–orbit coupling are our DFT code's without it, plus the changes that VASP finds in r²SCAN, since our DFT code can't add it with our PAW files that hold 4f electrons in the core."], "caution": "The crystal's structure or ground state is in some doubt; see the notes after the results.", "values": {"mean_charges_e": {"Ag": 0.75, "Er": 2.31, "W": 3.07, "O": -1.15}, "charges_of_unlike_sites_e": {"O1": -1.18, "O2": -1.23, "O3": -1.08, "O4": -1.09, "O5": -1.22}, "mean_basin_volumes_Å3": {"Ag": 18.5, "Er": 12.2, "W": 9.0, "O": 12.6}}, "structure": {"cell": {"a": 9.808, "b": 10.652, "c": 7.18, "beta": 126.99}, "sites": [["Ag", "4i", 0.1818, 0, 0.5169], ["Er", "4g", 0, 0.193, 0], ["W", "4h", 0, 0.3325, 0.5], ["W", "4i", 0.2938, 0, 0.0305], ["O", "4i", 0.0591, 0, 0.8686], ["O", "4i", 0.4774, 0, 0.6617], ["O", "8j", 0.0477, 0.2324, 0.3495], ["O", "8j", 0.1697, 0.3691, 0.088], ["O", "8j", 0.2266, 0.3747, 0.7537]], "relaxed_in": "r²SCAN", "starting_structure": "a measured one from the Crystallography Open Database"}, "ground_state": {"method": "r²SCAN", "program": "our DFT code", "energy_above_hull_meV_per_atom": 0, "magnetic_order_without_4f_moments": "none"}, "notes_on_the_results": {"notes": ["The remaining notes are on the crystal's structure and ground state.", "The ground state's band edges weren't searched for again with spin–orbit coupling, so its gap with that may be too wide."]}, "run_times": {"this_property": ["Our DFT code, r²SCAN single point with Bader charges (24 atoms, 150 k-points): 22 s on 16 vCPUs (AMD EPYC)."]}}